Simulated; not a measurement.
{"formula": "K2CeInCl8", "space_group": "P2/m", "property": "band gap", "method": {"name": "HSE06, without phonons or spin–orbit coupling", "program": "dft", "known_error": "We have no test on such magnets, and in our tests on 44 magnetic insulators of 3d metals HSE06 missed the measured gap by 0.7 eV on average."}, "notes": ["HSE06 with spin–orbit coupling isn't set up here for magnets.", "Spin–orbit coupling, which is left out, splits a partly filled f shell, and may change this gap markedly.", "Coordinates of k are in the reciprocal axes of the conventional cell.", "The remaining notes are on the crystal's structure and ground state.", "r²SCAN+U can choose the wrong magnetic order, or give one to a crystal that really has none."], "caution": "The crystal's structure or ground state is in some doubt; see the notes after the results.", "structure": {"cell": {"a": 6.761, "b": 8.358, "c": 6.78, "beta": 92.7}, "sites": [["K", "2i", 0, 0.2618, 0], ["Ce", "1g", 0.5, 0, 0.5], ["In", "1h", 0.5, 0.5, 0.5], ["Cl", "2m", 0.2675, 0, 0.1659], ["Cl", "2n", 0.2997, 0.5, 0.1928], ["Cl", "4o", 0.2825, 0.268, 0.6336]], "relaxed_in": "r²SCAN+U (U = 1 eV on Ce)", "starting_structure": "a calculated one from the Alexandria database"}, "values": {"band_gap_eV": 3.75, "gap_type": "direct", "valence_top_at": "Γ", "conduction_bottom_at": "Γ", "least_direct_gap_eV": 3.75, "band_gap_with_spin_orbit_eV": null, "sizes_of_the_largest_moments_within_atomic_spheres_μB": {"Ce": 0.98}}, "ground_state": {"method": "r²SCAN+U", "program": "dft", "energy_above_hull_meV_per_atom": 68, "band_gap_eV": 2.06, "magnetic_order": "ferromagnetic", "kind_of_order_is_decided_in_this_method": false}, "notes_on_the_results": {"notes": ["Both edges belong to the majority spin.", "The valence bands are as high at the zone-boundary point k = (0, 0.5, 0.5), to within 0.01 eV.", "The remaining notes are on the crystal's structure and ground state.", "The magnetic order is undecided, since the lowest states are too close to rank with confidence."]}, "run_times": {"this_property": ["HSE06 single point with band energies (12 atoms, 3×3×3 k-mesh, bands at 7 k-points, spin-polarised): 3.8 min on 16 vCPUs (Intel Xeon)."]}}